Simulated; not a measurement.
{"formula": "Rb4CaBr6", "space_group": "R-3c", "property": "Bader charges", "method": {"name": "r²SCAN+rVV10, with Bader's analysis of the density", "program": "our DFT code", "known_error": "In our tests on over 100 crystals, our DFT code's and VASP's mean charges of an element differed by 0.01 e in the median, and by about 0.3 e at most, in perchlorates, where our DFT code's match a calculation with all the electrons."}, "notes": ["A Bader charge is not an oxidation state: in a salt it's usually smaller, and in an alloy it also counts how the atoms share the space.", "Our own script averages the atoms' charges, and gives any maximum of the density on a bond between two like atoms of a non-metal or metalloid to those atoms.", "The remaining notes are on the crystal's structure and ground state.", "The gap of a halide in r²SCAN+rVV10 is typically 25 to 35% too narrow, by our tests."], "structure": {"cell": {"a": 13.056, "c": 16.322}, "sites": [["Rb", "6a", 0, 0, 0.25], ["Rb", "18e", 0.3762, 0, 0.25], ["Ca", "6b", 0, 0, 0], ["Br", "36f", 0.0306, 0.1936, 0.3975]], "relaxed_in": "r²SCAN+rVV10", "starting_structure": "a calculated one from the Materials Cloud three-dimensional crystals database, as copied in the data set Massive Atomic Diversity"}, "values": {"mean_charges_e": {"Rb": 0.85, "Ca": 1.55, "Br": -0.82}, "mean_basin_volumes_Å3": {"Rb": 28.7, "Ca": 13.5, "Br": 43.1}}, "ground_state": {"method": "r²SCAN+rVV10", "program": "our DFT code", "energy_above_hull_meV_per_atom": 0, "magnetic_order": "none"}, "notes_on_the_results": {"notes": ["The basins leave out 4% of the cell, where the density is under 0.001 electrons per bohr³."]}, "run_times": {"this_property": ["Our DFT code, r²SCAN+rVV10 single point with Bader charges (22 atoms, 54 k-points): 14 s on 16 vCPUs (AMD EPYC)."]}}